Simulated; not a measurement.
{"formula": "Pb2Ga(SeO3)2BrF2", "space_group": "P2_1", "property": "relaxed structure and formation energy", "method": {"name": "r²SCAN", "program": "dft", "known_error": "On oxides and halides in our tests, it missed measured formation enthalpies by 0.07 eV per atom and volumes by 1% on average. Its competing phases and elements may have used any of our builds. Put on one zero, their energies agreed within 0.13 meV per atom in nine of ten, but about one magnetic run in fifty ended in another state."}, "notes": ["A learned potential took the relaxation's first steps, and DFT finished it. No distortion of lower symmetry was looked for, except any that an order of spins or orbitals brings, so the crystal may be unstable against one.", "The values with spin–orbit coupling rest on a further run, with no atom moved. All the others leave it out. In our tests on four compounds of Pb, formation energies lay 0.12 eV per atom below measured enthalpies on average without the coupling, and 0.03 below with it.", "The hull is built from a list of measured and predicted phases of these elements, in the same method. Most of those were relaxed by a learned potential and then loosely by DFT, which in a few left the potential's cell as it was.", "Without spin–orbit coupling, which lowers free atoms of Tl, Pb, Bi and Po, the cohesive energy is too high.", "A label such as Pb1 counts that element's sites, in the structure's order.", "Our list of phases has no other structure of this formula, so none was compared.", "The gap in r²SCAN is typically 20 to 30% too narrow, by our tests.", "With spin–orbit coupling a gap in r²SCAN is usually too narrow, so it needn't be nearer the real one than the gap without."], "structure": {"cell": {"a": 8.42, "b": 5.409, "c": 10.705, "beta": 111.35}, "sites": [["Pb", "2a", 0.176, 0, 0.1853], ["Pb", "2a", 0.3045, 0.4465, 0.5096], ["Ga", "2a", 0.3219, 0.4484, 0.9476], ["Se", "2a", 0.123, 0.9502, 0.8057], ["Se", "2a", 0.491, 0.4461, 0.2719], ["Br", "2a", 0.1166, 0.9319, 0.4507], ["O", "2a", 0.0884, 0.4033, 0.2611], ["O", "2a", 0.1256, 0.2189, 0.8934], ["O", "2a", 0.17, 0.7333, 0.9332], ["O", "2a", 0.3237, 0.3862, 0.1254], ["O", "2a", 0.4222, 0.6935, 0.3352], ["O", "2a", 0.4406, 0.2195, 0.364], ["F", "2a", 0.3316, 0.493, 0.7792], ["F", "2a", 0.4746, 0.1552, 0.9692]], "relaxed_in": "r²SCAN", "before_relaxation": {"source": "a calculated one from the Open Quantum Materials Database", "space_group": "P2_1", "cell": {"a": 8.295, "b": 5.403, "c": 10.584, "beta": 110.73}, "sites": [["Pb", "2a", 0.1795, 0, 0.1874], ["Pb", "2a", 0.2975, 0.4579, 0.5145], ["Ga", "2a", 0.3184, 0.4723, 0.9491], ["Se", "2a", 0.1266, 0.9705, 0.8051], ["Se", "2a", 0.495, 0.4586, 0.2731], ["Br", "2a", 0.1163, 0.9471, 0.4608], ["O", "2a", 0.087, 0.4138, 0.268], ["O", "2a", 0.1156, 0.2505, 0.886], ["O", "2a", 0.1713, 0.7644, 0.9427], ["O", "2a", 0.3203, 0.3912, 0.1262], ["O", "2a", 0.4246, 0.7189, 0.3311], ["O", "2a", 0.4434, 0.2382, 0.372], ["F", "2a", 0.3294, 0.5333, 0.7776], ["F", "2a", 0.4681, 0.1691, 0.9602]]}}, "values": {"formation_energy_eV_per_atom": -1.511, "energy_above_hull_meV_per_atom": 0, "cohesive_energy_eV_per_atom": 3.92, "band_gap_eV": 3.91, "gap_is_direct": false, "least_direct_gap_eV": 4.13, "density_g_per_cm3": 6.26, "volume_Å3_per_atom": 16.22, "magnetic_order": "none", "formation_energy_with_spin_orbit_eV_per_atom": -1.46, "band_gap_with_spin_orbit_eV": 3.43, "least_direct_gap_with_spin_orbit_eV": 3.67, "dimensions_of_bonding": 3, "is_polar": true, "nearest_neighbours_Å": {"Se–O": 1.68, "Ga–F": 1.85, "Pb–O": 2.53, "Pb–Br": 3.01}, "neighbours": {"Pb1": "7 O at 2.53 to 3.04 Å and 1 Br at 3.08 Å [1 more O at 3.22 Å]", "Pb2": "5 O at 2.55 to 2.76 Å, 1 F at 2.82 Å and 2 Br at 3.01 and 3.15 Å [1 more Br at 3.72 Å]", "Ga": "3 F (1 at 1.85, 1 at 1.97 and 1 at 2.00 Å) and 3 O (1 at 1.93, 1 at 1.97 and 1 at 1.98 Å) [GaF₃O₃ octahedron, angles 83 to 97°]", "Se1 and Se2": "3 O at 1.68 to 1.73 Å [SeO₃ trigonal pyramid]", "Br": "3 Pb (1 at 3.01, 1 at 3.08 and 1 at 3.15 Å)", "O1": "1 Se at 1.68 Å and 2 Pb at 2.53 and 2.63 Å", "O2 and O4": "1 Se at 1.71 to 1.73 Å, 1 Ga at 1.93 to 1.98 Å (Se–O–Ga 122 to 125°) and 1 Pb at 2.63 to 2.81 Å", "O3": "1 Se at 1.73 Å, 1 Ga at 1.97 Å (Se–O–Ga 123°) and 2 Pb at 3.00 and 3.04 Å", "O5 and O6": "1 Se at 1.69 to 1.72 Å and 3 Pb at 2.55 to 2.76 Å", "F1": "1 Ga at 1.85 Å and 1 Pb at 2.82 Å (Ga–F–Pb 166°)", "F2": "2 Ga at 1.97 and 2.00 Å (157° apart)"}, "shortest_distances_of_other_pairs_Å": {"Pb–Se": 3.44, "Ga–Ga": 3.89, "Pb–Ga": 3.92}, "lowest_mixture_of_other_formulas": [{"formula": "PbGa2(SeO3)4", "space_group": "P-1", "share_of_atoms": 0.679, "formation_energy_eV_per_atom": -1.233, "structure_is_by_analogy": true}, {"formula": "PbBrF", "space_group": "P4/nmm", "share_of_atoms": 0.171, "formation_energy_eV_per_atom": -1.86, "structure_is_from": "the Materials Project"}, {"formula": "Pb7Br2F12", "space_group": "P-6", "share_of_atoms": 0.15, "formation_energy_eV_per_atom": -2.366, "structure_is_from": "the Materials Project"}], "energy_above_that_mixture_meV_per_atom": 0}, "notes_on_the_results": {"notes": ["Through its 1 Br and 7 O, Pb1 shares a face with 1 Pb, edges with 2 Pb, 1 Ga and 2 Se, and corners with 2 Pb, 2 Ga and 3 Se. Through its 2 Br, 5 O and 1 F, Pb2 shares a face with 1 Pb, edges with 4 Pb and 1 Se, and corners with 2 Pb, 1 Ga and 3 Se. Through its 3 O and 3 F, Ga shares an edge with 1 Pb, and corners with 3 Pb, 2 Ga (Ga–F–Ga 157°) and 3 Se. Through its 3 O, Se1 shares an edge with 1 Pb, and corners with 3 Pb and 2 Ga. Through its 3 O, Se2 shares edges with 2 Pb, and corners with 3 Pb and 1 Ga.", "The formation energy is relative to fcc Pb, α-Ga, trigonal Se, solid Br₂, O₂ molecules and F₂ molecules.", "No moments survive from a start with parallel spins.", "The band gap is indirect, from a point near k = (0.45, 0.4, 0.02) to Γ. The least direct gap lies at a point near k = (0.13, 0, 0.13). Here k is in the reciprocal axes of the conventional cell."]}, "run_times": {"relaxation_and_ground_state": ["The learned potential PET-MAD, first guess at the structure, which DFT may not use (28 atoms): 15 s on 4 vCPUs (Intel Xeon).", "r²SCAN single point, 2 runs (28 atoms): 22 s (96 k-points) and 27 s (24 k-points, spin-polarised) on 16 vCPUs (Intel Xeon).", "r²SCAN single point (28 atoms, 12 k-points): 18 s on 4 vCPUs (Intel Xeon).", "r²SCAN relaxation (28 atoms, 24 k-points, 10 steps): 17 s on 16 vCPUs (AMD EPYC).", "r²SCAN single point with band energies, 3 runs (28 atoms, 24 k-points): from 18 s (bands at 15 k-points) to 42 s (bands at 52 k-points) on 16 vCPUs (Intel Xeon), summing to 87 s.", "r²SCAN+SOC single point with band energies, 2 runs (28 atoms, 12 k-points): 23 s (bands at 14 k-points) and 57 s (with a search for the band edges over many further k-points) on 16 vCPUs.", "Together these used 64 vCPU-minutes."]}}